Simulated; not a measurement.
{"formula": "Na2MnSnI6", "space_group": "R3", "property": "effective masses", "method": {"name": "r²SCAN+U+rVV10 without spin–orbit coupling or phonons, as the bare bands' conductivity masses, averaged over each edge's carriers at 300 K", "program": "The DFT code and BoltzTraP2 26.3.1", "known_error": "We have no test on magnets, whose masses depend strongly on the functional and the U."}, "notes": ["A carrier's mass is the harmonic mean over directions.", "The distance to the next band is the least at one k-point, among the states within 0.1 eV of the edge.", "The masses are averaged over magnetic domains.", "Spin–orbit coupling on its heavy atoms can change the masses markedly.", "The moments are held in their order, which a real crystal may have lost at 300 K. Another order, even of nearly the same energy, can halve or double a heavy mass.", "These masses can depend strongly on the U, and with the same U two codes differed by a quarter in one of our tests. Real carriers in such a crystal may hop as small polarons, which are left out.", "The remaining notes are on the crystal's structure and ground state.", "In our tests on five chlorides and bromides, the gap in r²SCAN with a U was up to 1.5 eV too narrow.", "With spin–orbit coupling a gap in r²SCAN+U+rVV10 is usually too narrow, so it needn't be nearer the real one than the gap without.", "r²SCAN+U+rVV10 can choose the wrong magnetic order, or give one to a crystal that really has none."], "caution": "The crystal's structure or ground state is in some doubt; see the notes after the results.", "values": {"electron_mass_mₑ": 1.5, "electron_masses_by_direction_mₑ": {"in the ab plane": 1.7, "along c": 1.2}, "electron_density_of_states_mass_mₑ": 2.9, "effective_density_of_conduction_states_at_300_K_per_cm3": 1.3e+20, "distance_to_the_next_conduction_band_of_its_spin_eV": 0.22, "hole_mass_mₑ": 2.3, "hole_masses_by_direction_mₑ": {"in the ab plane": 2.1, "along c": 2.6}, "hole_density_of_states_mass_mₑ": 2.4, "effective_density_of_valence_states_at_300_K_per_cm3": 9.3e+19, "distance_to_the_next_valence_band_of_its_spin_eV": 0.1}, "structure": {"cell": {"a": 7.74, "c": 21.05}, "sites": [["Na", "3a", 0, 0, 0], ["Na", "3a", 0, 0, 0.4942], ["Mn", "3a", 0, 0, 0.6846], ["Sn", "3a", 0, 0, 0.1866], ["I", "9b", 0.0094, 0.3615, 0.4252], ["I", "9b", 0.0341, 0.6764, 0.2648]], "relaxed_in": "r²SCAN+U+rVV10 (U = 1.7 eV on Mn)", "starting_structure": "a calculated one from the Alexandria database"}, "ground_state": {"method": "r²SCAN+U+rVV10", "program": "dft", "energy_above_hull_meV_per_atom": 46, "magnetic_order": "antiferromagnetic"}, "notes_on_the_results": {"notes": ["The magnetic cell is twice as large as the crystal's primitive cell. That folds the bands, so the next band can be the same one, brought from another wavevector.", "The remaining notes are on the crystal's structure and ground state.", "The ground state's band edges weren't searched for again with spin–orbit coupling, so its gap with that may be too wide."]}, "run_times": {"this_property": ["r²SCAN+U+rVV10 single point with band energies, 5 runs (20 atoms, 64 k-points, spin-polarised): from 1.7 min (bands at 42 k-points) to 10 min (bands at 320 k-points) on 16 vCPUs, summing to 32 min.", "BoltzTraP2, band interpolation and Boltzmann transport (20 atoms, 12 bands, 552 irreducible k-points): 8 s on 4 vCPUs (Intel Xeon).", "Together these used 8.5 vCPU-hours."]}}